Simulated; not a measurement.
{"formula": "Sc2AsS", "space_group": "R-3m", "property": "electric field gradients and quadrupole couplings", "method": {"name": "r²SCAN", "program": "dft", "known_error": "In our tests on 74 crystals, 83 quadrupole couplings of various elements lay typically 10% from the measured ones, and within 25% four times in five, though small ones can be far off."}, "notes": ["The gradients are for atoms at rest. Vzz is the tensor's principal value of largest size. A coupling is the size of eQVzz/h, for the isotope's tabulated quadrupole moment Q (Stone, IAEA, INDC(NDS)-0833, 2021)."], "caution": "Some of these results are doubtful; see the notes after them.", "structure": {"cell": {"a": 3.784, "c": 18.509}, "sites": [["Sc", "6c", 0, 0, 0.2496], ["As", "3a", 0, 0, 0], ["S", "3b", 0, 0, 0.5]], "relaxed_in": "r²SCAN", "starting_structure": "a calculated one from the Alexandria database"}, "values": {"sites": {"Sc": {"Vzz_1e21_V_per_m2": 0.16, "asymmetry": 0.0, "isotope": "45Sc", "quadrupole_coupling_size_MHz": 0.831, "highest_NQR_line_MHz": 0.178}, "As": {"Vzz_1e21_V_per_m2": 0.57, "asymmetry": 0.0, "Vzz_axis": "along c", "isotope": "75As", "quadrupole_coupling_size_MHz": 4.26, "highest_NQR_line_MHz": 2.13}, "S": {"Vzz_1e21_V_per_m2": -0.96, "asymmetry": 0.0, "isotope": "33S", "quadrupole_coupling_size_MHz": 1.6, "highest_NQR_line_MHz": 0.802}}}, "ground_state": {"method": "r²SCAN", "program": "dft", "energy_above_hull_meV_per_atom": 6, "magnetic_order": "none"}, "notes_on_the_results": {"notes": ["By Löwdin's projections, As's p orbital along the axis of Vzz holds 1.40 electrons, and the two across it 1.38 each on average. These counts move charge from anions to cations, so they compare only between sites with like neighbours, and to about 0.03 electron. In our tests an imbalance of under 0.2 electron followed the gradient poorly.", "At Sc and S, a coarser mesh of k-points may change the gradient by up to a quarter, or by 0.04 × 10²¹ V/m² where it is small."]}, "run_times": {"this_property": ["r²SCAN single point with electric field gradients (4 atoms, 13,500 k-points): 14 s on 16 vCPUs (AMD EPYC).", "r²SCAN single point with electric field gradients (4 atoms, 5,324 k-points): 18 s on 4 vCPUs (AMD EPYC).", "r²SCAN single point (4 atoms, 2,916 k-points): 16 s on 4 vCPUs (AMD EPYC).", "Together these used 6.0 vCPU-minutes."]}}